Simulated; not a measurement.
{"formula": "Sc4MgCu3", "space_group": "Pmmm", "property": "orbital make-up of the electronic states", "method": {"name": "r²SCAN, with Löwdin's projections of the states", "program": "our DFT code", "known_error": "In our tests on 61 crystals, our DFT code and VASP agreed within 0.05 eV on a centre and 1 point on a share nine times in ten, but another choice of orbitals often changes a share by 10 to 60% of itself, and typically moves a centre by 0.1 eV, or by 0.3 for an early metal's d and 0.7 for a metal's p."}, "notes": ["Our DFT code projects the states on free atoms' orbitals, made orthogonal by Löwdin's method, and our own script averages over energy, so counts and shares are approximate.", "A shell's centre is the mean energy of the middle 80% of its filled states, over all its element's atoms, and its marks are the means around their 10% and 90% points. Its count includes its share of the bonds, so a formally empty shell has one too.", "Energies are from the Fermi level, and states are counted down to −12 eV, or −17 for Sc 3d. A shell may have gaps between its marks, so its centre is a mean and needn't be a level. Weight in a distant band can pull a mark far out, and the centre too.", "Densities of states are of both spins, and are converged to about 5%, except beside narrow peaks and in dips. Those at the Fermi level are averaged over about 0.1 eV, so beside a steep edge they take in its tail.", "The rest of the states lies in shells that aren't named, such as most elements' outer s, or in no orbital, as between the atoms. Most metals' empty p shells aren't projected on, so their neighbours' counts and shares take in part of that weight.", "The d shell of Sc is wide enough to take in part of the neighbours' states, so its weight in the filled states and at the Fermi level can be too high."], "structure": {"cell": {"a": 3.337, "b": 4.708, "c": 9.314}, "sites": [["Sc", "1a", 0, 0, 0], ["Sc", "1c", 0, 0, 0.5], ["Sc", "2r", 0, 0.5, 0.2683], ["Mg", "1f", 0.5, 0.5, 0], ["Cu", "1h", 0.5, 0.5, 0.5], ["Cu", "2s", 0.5, 0, 0.2413]], "relaxed_in": "r²SCAN", "starting_structure": "a calculated one from the Alexandria database"}, "values": {"filled_shells": {"Sc 3d": {"electrons_per_atom": 2.0, "centre_eV": -1.6, "lower_mark_eV": -3.8, "upper_mark_eV": -0.2}, "Cu 3d": {"electrons_per_atom": 9.7, "centre_eV": -3.24, "lower_mark_eV": -3.7, "upper_mark_eV": -2.7}}, "states_at_the_fermi_level_per_eV_per_atom": 0.73, "mean_states_per_eV_per_atom_in_ranges_from_the_fermi_level": {"−1.5 to 0 eV": 0.65, "−0.3 to 0 eV": 0.74, "0 to 0.3 eV": 0.66, "0 to 1.5 eV": 0.92}, "shares_at_the_fermi_level_percent": {"Sc 3d": 64, "Cu 3d": 5, "the rest": 31}, "states_at_the_fermi_level_per_eV_per_atom_of_its_element": {"Sc 3d": 0.94, "Cu 3d": 0.1}}, "ground_state": {"method": "r²SCAN", "program": "our DFT code", "energy_above_hull_meV_per_atom": 55, "magnetic_order": "none"}, "notes_on_the_results": {"notes": ["Within 1.5 eV of the Fermi level the density of states, per eV and atom and averaged over about 0.1 eV, is highest (1.77) at +0.60 eV. It stays above half of that from +0.38 to +0.78 eV. Within 1.5 eV of the Fermi level it is lowest (0.29) at +0.95 eV."]}, "run_times": {"this_property": ["Our DFT code, r²SCAN single point with density of states (8 atoms, 352 k-points, 1,960-point k-mesh for the density of states): 24 s on 16 vCPUs (AMD EPYC)."]}}